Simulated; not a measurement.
{"material": "amorphous SiO₂/largely crystalline HfO₂ with an oxide layer of 50% Ca and 50% Mg", "family": "dipole layers between amorphous silica and largely crystalline hafnia", "design": {"dopant": "Mg", "codopant": "Ca", "share": 50}, "added_cations_1e14_per_cm2": {"Ca": 3.63, "Mg": 3.63}, "method": "Learned potentials made this structure. NEP89 quenched the two films, and PET-MAD relaxed them, and then, with every mass set to 25 u, melted the middle of the stack at 5000 K, held it at 3200 K for 4.5 ps, cooled it to 1400 K in 9 ps and then to 100 K, and relaxed it. r²SCAN at 500 eV (PAW, Γ point, dipole correction) then relaxed it for up to 12 steps, towards 0.12 eV/Å. Atoms tagged 0 stayed where the potentials put them, and those tagged 2 moved as one body. The undoped stacks' and crystalline oxides' values were calculated beforehand in the DFT code, with the same PAW files. A threshold shift is the vacuum step of a blank, which is the same stack with a layer of HfO₂, less this stack's.", "check_against_measurements": "This method missed its check: for six elements, differences between mean shifts were 0.32 V off, where 0.25 was allowed and predicting no change gives 0.44. That supports a large change's direction, and not its size. The other quantities are unchecked. No measured shift was compared for Ca.", "limits": "There is no silicon channel, gate metal or fixed charge, and the layer was put at the interface by hand. The potentials have no explicit long-range electrostatics. PET-MAD's energies favour large dipoles more than r²SCAN's do, so it probably exaggerates differences between layers. The slab's free faces can set its gap. The melt's height is fixed by an assumed volume for each oxide, which the added thickness mostly repeats.", "note": "This is one small glass. Its step scatters from glass to glass by 0.6 to 1.2 V, depending on the layer, so only the mean of many is a prediction. A state's shares are as the DFT code divides it among the atoms, and another division would give other shares.", "zero_of_the_shifts": "The blank only adds HfO₂ to HfO₂, which should shift nothing, yet its vacuum step lies 0.26 ± 0.05 V from that of the stack with no layer, for an unknown cause. So the zero of these shifts is unsure by about that much, and those from the blank were mostly more negative than the measured ones.", "threshold_shift_of_all_cells_V": {"mean": -0.598, "standard_error": 0.076, "cells": 128, "mean_from_the_stack_with_no_layer": -0.333}, "r2SCAN": {"vacuum_step_hafnia_less_silica_eV": -2.071, "slab_gap_eV": 3.708, "highest_filled_state_shares": {"O": 0.95, "Si": 0.01, "Hf": 0.03, "Ca": 0.01, "Mg": 0.01}, "lowest_empty_state_shares": {"O": 0.4, "Si": 0.0, "Hf": 0.6, "Ca": 0.0, "Mg": 0.0}, "threshold_shift_V": 1.045, "largest_force_left_eV_per_angstrom": 0.101, "dopants": {"Ca": {"effective_coordination_number": 4.45, "oxygen_bond_angstrom": 2.3, "share_of_its_oxygens_on_Si": 0.73, "share_of_its_oxygens_on_Hf": 0.33}, "Mg": {"effective_coordination_number": 4.32, "oxygen_bond_angstrom": 2.018, "share_of_its_oxygens_on_Si": 0.56, "share_of_its_oxygens_on_Hf": 0.5}}, "Si_O_Si_bridges": 40, "oxygens_on_one_Si": 16, "O_O_bonds": 0}, "structure_from_the_learned_potentials": {"cell_angstrom": [10.5, 10.5, 28.0], "elements": "O Si O Si O O O O O O Si O Si O O O O Si O Si O O O Si O O Si O O O O Si Si Si O O Si O Si O O O O O O O Si Si Si O Si O Si Si O Si O O O O Si O Si Si O O O O O O Si O O Hf O O O O O O O Hf O O Hf O O Hf Hf Hf Hf O O O O O Hf O O O O O Hf O Hf Hf Hf O Hf O Hf Hf O O O Hf O Hf Hf O O O O Hf O O O O O O Hf O O Hf O O Hf O O Hf Hf O O O Ca O Mg O Ca O O Ca O O Mg Mg Mg Ca O O", "tags": "1000110001011011010110111001100111110001110011100010011110000100000001001121121222111222111222112121122121211221121121122122122221122211211222111111111111111111", "positions_angstrom": [[1.508, 2.794, 10.328], [8.499, 0.38, 6.281], [6.005, 5.307, 7.874], [9.253, 5.872, 6.816], [8.819, 1.82, 10.87], [6.655, 1.116, 9.445], [2.183, 1.842, 8.062], [8.112, 10.235, 7.725], [0.698, 2.908, 6.142], [8.1, 7.252, 10.386], [9.8, 2.844, 6.989], [8.374, 4.294, 12.528], [0.976, 1.747, 9.197], [5.594, 0.103, 7.255], [3.074, 3.957, 12.062], [8.685, 9.754, 10.526], [1.512, 9.627, 7.731], [9.467, 6.715, 9.664], [10.091, 1.973, 8.325], [9.676, 4.969, 11.85], [4.413, 4.272, 9.667], [7.318, 10.379, 5.269], [6.44, 9.073, 9.399], [3.802, 5.026, 10.985], [6.788, 8.585, 12.105], [7.854, 5.862, 5.984], [1.434, 7.113, 5.967], [10.096, 0.085, 12.586], [2.743, 8.404, 9.702], [1.994, 0.681, 5.702], [9.397, 4.352, 7.355], [3.152, 7.097, 15.762], [9.655, 0.407, 11.08], [1.71, 3.046, 11.922], [8.642, 4.249, 15.72], [0.343, 7.471, 10.041], [5.011, 2.874, 6.066], [5.503, 6.865, 5.766], [4.252, 7.87, 5.774], [9.616, 5.177, 10.221], [3.187, 6.233, 14.423], [0.538, 0.484, 10.157], [9.069, 6.907, 8.08], [4.816, 9.271, 5.058], [9.865, 6.366, 12.582], [4.908, 5.587, 11.984], [7.254, 2.159, 10.516], [2.5, 8.381, 8.123], [2.096, 2.129, 6.458], [8.59, 2.023, 6.259], [1.84, 7.476, 10.72], [5.71, 4.23, 5.485], [5.738, 3.947, 8.75], [10.123, 4.179, 16.475], [0.377, 3.918, 12.351], [7.436, 8.744, 10.663], [2.55, 6.0, 10.609], [1.685, 7.072, 7.587], [0.053, 6.23, 5.848], [9.991, 10.393, 5.975], [1.025, 9.971, 6.201], [6.971, 3.594, 9.757], [6.66, 10.376, 8.437], [6.28, 5.552, 6.273], [3.852, 8.416, 7.241], [5.303, 1.534, 5.184], [3.381, 3.003, 6.032], [5.571, 2.79, 7.611], [1.128, 8.597, 5.372], [1.932, 1.881, 12.982], [5.718, 0.02, 5.632], [2.946, 6.941, 5.281], [1.19, 5.488, 19.346], [8.151, 9.514, 17.156], [6.396, 9.285, 21.122], [3.137, 5.992, 17.035], [1.438, 8.056, 18.597], [6.394, 4.038, 21.123], [6.369, 0.189, 17.221], [8.147, 3.712, 22.934], [8.146, 8.963, 22.935], [4.644, 5.152, 21.417], [4.367, 8.148, 15.987], [8.25, 9.396, 15.223], [9.689, 1.573, 18.755], [9.895, 9.286, 21.118], [1.153, 1.27, 22.882], [8.145, 10.401, 21.409], [4.011, 4.048, 17.311], [2.996, 1.257, 18.769], [6.941, 5.192, 15.403], [9.898, 1.311, 20.928], [4.647, 1.27, 22.881], [2.892, 4.039, 21.124], [6.384, 2.032, 11.855], [10.279, 3.094, 17.648], [4.646, 10.4, 21.41], [4.685, 0.078, 19.297], [1.143, 3.71, 22.942], [0.956, 10.468, 15.209], [10.34, 5.685, 17.004], [6.395, 6.562, 20.932], [2.895, 7.816, 22.513], [2.453, 2.799, 17.682], [2.894, 2.563, 22.509], [6.553, 1.882, 13.788], [9.896, 2.565, 22.51], [4.537, 7.845, 18.875], [0.995, 9.514, 17.049], [1.141, 8.963, 22.936], [1.145, 5.15, 21.416], [10.086, 6.645, 18.699], [9.764, 0.351, 17.143], [2.898, 1.316, 20.921], [8.151, 0.047, 19.243], [2.814, 6.715, 18.927], [4.641, 3.71, 22.937], [6.238, 6.454, 18.752], [4.883, 9.296, 17.537], [9.898, 4.035, 21.123], [8.138, 1.273, 22.879], [3.797, 3.579, 15.462], [1.151, 6.522, 22.885], [1.144, 10.402, 21.408], [9.708, 8.313, 17.612], [2.9, 6.566, 20.929], [2.894, 9.29, 21.127], [9.895, 6.562, 20.932], [8.147, 6.522, 22.887], [6.737, 8.092, 17.67], [6.466, 1.433, 18.851], [6.393, 1.312, 20.923], [4.646, 8.959, 22.935], [6.396, 7.814, 22.514], [7.97, 2.626, 18.812], [5.926, 5.217, 17.114], [9.896, 7.818, 22.511], [4.531, 5.281, 19.282], [8.171, 5.9, 19.142], [6.393, 2.564, 22.507], [8.147, 5.152, 21.414], [4.645, 6.519, 22.891], [6.042, 3.884, 14.259], [4.856, 2.523, 18.387], [2.022, 2.153, 15.376], [2.993, 10.314, 17.305], [9.549, 0.181, 14.497], [6.828, 6.834, 14.433], [1.765, 10.165, 13.0], [5.778, 0.2, 14.215], [1.108, 0.459, 19.108], [1.002, 6.754, 13.896], [0.502, 3.768, 15.172], [1.74, 7.944, 15.819], [6.672, 8.902, 14.064], [4.175, 4.656, 13.754], [9.455, 3.369, 13.939], [7.012, 6.216, 12.244], [1.84, 8.072, 12.2], [8.438, 1.758, 14.243]]}, "structure_after_r2SCAN": {"cell_angstrom": [10.5, 10.5, 28.0], "elements": "O Si O Si O O O O O O Si O Si O O O O Si O Si O O O Si O O Si O O O O Si Si Si O O Si O Si O O O O O O O Si Si Si O Si O Si Si O Si O O O O Si O Si Si O O O O O O Si O O Hf O O O O O O O Hf O O Hf O O Hf Hf Hf Hf O O O O O Hf O O O O O Hf O Hf Hf Hf O Hf O Hf Hf O O O Hf O Hf Hf O O O O Hf O O O O O O Hf O O Hf O O Hf O O Hf Hf O O O Ca O Mg O Ca O O Ca O O Mg Mg Mg Ca O O", "tags": "1000110001011011010110111001100111110001110011100010011110000100000001001121121222111222111222112121122121211221121121122122122221122211211222111111111111111111", "positions_angstrom": [[1.452, 2.822, 10.294], [8.499, 0.38, 6.281], [6.005, 5.307, 7.874], [9.253, 5.872, 6.816], [8.805, 1.811, 10.84], [6.634, 1.102, 9.455], [2.183, 1.842, 8.062], [8.112, 10.235, 7.725], [0.698, 2.908, 6.142], [8.075, 7.248, 10.351], [9.8, 2.844, 6.989], [8.311, 4.249, 12.407], [0.972, 1.745, 9.178], [5.594, 0.103, 7.255], [3.044, 3.957, 12.011], [8.664, 9.743, 10.446], [1.512, 9.627, 7.731], [9.454, 6.724, 9.647], [10.091, 1.973, 8.325], [9.608, 4.972, 11.779], [4.394, 4.253, 9.64], [7.318, 10.379, 5.269], [6.413, 9.051, 9.351], [3.764, 5.026, 10.93], [6.744, 8.6, 12.034], [7.854, 5.862, 5.984], [1.434, 7.113, 5.967], [10.04, 0.053, 12.516], [2.733, 8.398, 9.706], [1.994, 0.681, 5.702], [9.397, 4.352, 7.355], [3.033, 7.204, 15.609], [9.628, 0.392, 11.012], [1.656, 3.083, 11.875], [8.543, 4.294, 15.611], [0.319, 7.489, 10.027], [5.011, 2.874, 6.066], [5.503, 6.865, 5.766], [4.252, 7.87, 5.774], [9.612, 5.18, 10.16], [3.092, 6.303, 14.298], [0.538, 0.477, 10.135], [9.069, 6.907, 8.08], [4.816, 9.271, 5.058], [9.698, 6.376, 12.526], [4.856, 5.618, 11.923], [7.24, 2.161, 10.501], [2.5, 8.381, 8.123], [2.096, 2.129, 6.458], [8.59, 2.023, 6.259], [1.812, 7.464, 10.698], [5.71, 4.23, 5.485], [5.738, 3.947, 8.75], [10.024, 4.287, 16.349], [0.359, 4.002, 12.311], [7.414, 8.737, 10.604], [2.501, 5.981, 10.548], [1.685, 7.072, 7.587], [0.053, 6.23, 5.848], [9.991, 10.393, 5.975], [1.025, 9.971, 6.201], [6.973, 3.595, 9.744], [6.66, 10.376, 8.437], [6.28, 5.552, 6.273], [3.852, 8.416, 7.241], [5.303, 1.534, 5.184], [3.381, 3.003, 6.032], [5.571, 2.79, 7.611], [1.128, 8.597, 5.372], [1.826, 1.903, 12.926], [5.718, 0.02, 5.632], [2.946, 6.941, 5.281], [1.053, 5.634, 19.194], [8.013, 9.637, 17.009], [6.249, 9.463, 20.966], [3.002, 6.113, 16.888], [1.301, 8.188, 18.446], [6.246, 4.216, 20.967], [6.239, 0.324, 17.061], [7.999, 3.89, 22.778], [7.999, 9.142, 22.779], [4.497, 5.331, 21.261], [4.234, 8.265, 15.844], [8.128, 9.433, 15.098], [9.556, 1.69, 18.595], [9.748, 9.464, 20.962], [1.005, 1.448, 22.726], [7.997, 10.579, 21.252], [3.866, 4.171, 17.186], [2.852, 1.388, 18.618], [6.844, 5.24, 15.322], [9.751, 1.49, 20.771], [4.499, 1.448, 22.725], [2.745, 4.217, 20.968], [6.345, 2.047, 11.822], [10.188, 3.217, 17.531], [4.499, 10.578, 21.253], [4.551, 0.213, 19.141], [0.996, 3.888, 22.786], [0.843, 10.553, 15.088], [10.209, 5.81, 16.846], [6.248, 6.74, 20.776], [2.747, 7.994, 22.357], [2.307, 2.937, 17.559], [2.747, 2.741, 22.353], [6.445, 1.905, 13.748], [9.748, 2.744, 22.354], [4.387, 7.988, 18.709], [0.86, 9.614, 16.892], [0.993, 9.141, 22.78], [0.998, 5.329, 21.26], [9.947, 6.773, 18.539], [9.629, 0.464, 16.994], [2.75, 1.494, 20.765], [8.004, 0.191, 19.099], [2.673, 6.854, 18.768], [4.494, 3.888, 22.781], [6.092, 6.595, 18.594], [4.745, 9.437, 17.376], [9.751, 4.213, 20.966], [7.991, 1.451, 22.723], [3.691, 3.659, 15.353], [1.004, 6.701, 22.729], [0.997, 10.58, 21.252], [9.568, 8.43, 17.462], [2.752, 6.744, 20.773], [2.746, 9.469, 20.971], [9.747, 6.74, 20.776], [8.0, 6.7, 22.731], [6.597, 8.232, 17.534], [6.328, 1.569, 18.687], [6.246, 1.491, 20.767], [4.499, 9.138, 22.779], [6.249, 7.992, 22.358], [7.834, 2.746, 18.598], [5.787, 5.328, 16.994], [9.748, 7.996, 22.355], [4.375, 5.43, 19.137], [8.027, 6.046, 18.995], [6.246, 2.743, 22.351], [8.0, 5.33, 21.258], [4.498, 6.698, 22.735], [5.969, 3.917, 14.199], [4.713, 2.656, 18.249], [1.918, 2.224, 15.257], [2.851, 10.453, 17.152], [9.44, 0.198, 14.369], [6.709, 6.86, 14.342], [1.7, 10.156, 12.91], [5.65, 0.229, 14.152], [0.969, 0.598, 18.98], [0.864, 6.674, 13.832], [0.42, 3.884, 15.056], [1.612, 8.03, 15.662], [6.551, 8.932, 13.956], [4.113, 4.731, 13.67], [9.356, 3.377, 13.853], [6.971, 6.228, 12.173], [1.77, 8.024, 12.189], [8.331, 1.776, 14.177]]}, "run_times": ["melt and quench of 2 cells with the learned potential PET-MAD, 64 runs (160 atoms): 2,110 to 10,808 s each on 4 vCPUs (AMD EPYC, Intel Xeon).", "r²SCAN relaxation, 128 runs (160 atoms): 82 to 822 s each on 16 vCPUs (AMD EPYC, Intel Xeon).", "HSE06 single point, 4 runs (160 atoms): 378 to 899 s each on 16 vCPUs (AMD EPYC, Intel Xeon)."]}